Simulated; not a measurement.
{"formula": "Mn2HfWO8", "space_group": "Cmmm", "property": "electronic permittivity and Born charges", "method": {"name": "HSE06 perturbation theory, with the ions held, on the structure from r²SCAN+U (U = 1.7 eV on Mn and 3 eV on W), in its magnetic order and averaged over that order's domains", "program": "dft", "known_error": "In our tests of HSE06 on 15 magnetic insulators, beside four in which it gave no value or didn't finish, the electronic permittivity was typically 6% from the measured one, and no crystal's mean error was much over 10%, except in two compounds of Eu, whose values were 20 and 51% too high."}, "notes": ["The indices and the reflectance, at normal incidence, hold well below the gap and above the vibrations, and the polarisability is by Clausius and Mossotti's relation. A single permittivity is a mean over directions, and the single index and the reflectance follow from the mean electronic permittivity. The principal indices are listed lowest first, and the birefringence is their spread.", "Tensors have x along a and y in the plane of a and b, and a Born tensor is that of the atom at its site's listed position, with a row for each direction of the field. An element's sites are numbered in the structure's order.", "The structure's stability wasn't tested in HSE06.", "The values leave out spin–orbit coupling.", "The remaining notes are on the crystal's structure and ground state.", "In our tests on oxides, the gap in r²SCAN with a U missed measured ones by 0.5 eV on average, and was about as often too wide as too narrow.", "r²SCAN+U can choose the wrong magnetic order, or give one to a crystal that really has none."], "caution": "Some of these results are doubtful; see the notes after them.", "structure": {"cell": {"a": 6.509, "b": 7.029, "c": 6.022}, "sites": [["Mn", "4k", 0, 0, 0.2491], ["Hf", "2b", 0.5, 0, 0], ["W", "2c", 0.5, 0, 0.5], ["O", "4g", 0.1848, 0, 0], ["O", "4h", 0.1973, 0, 0.5], ["O", "8n", 0, 0.3162, 0.2687]], "relaxed_in": "r²SCAN+U (U = 1.7 eV on Mn and 3 eV on W)", "starting_structure": "a calculated one from the Alexandria database"}, "values": {"electronic_permittivity": 5.12, "refractive_index": 2.26, "principal_refractive_indices": [2.016, 2.306, 2.445], "birefringence": 0.429, "reflectance_below_the_gap": 0.15, "electronic_polarisability_Å3_per_formula_unit": 19.0, "electronic_permittivity_tensor": [[5.32, 0, 0], [0, 4.06, 0], [0, 0, 5.98]], "born_charges_e": [{"site": "Mn", "mean": 3.73, "tensor": [[3.26, 0, 0], [0, 3.33, 0], [0, 0, 4.6]]}, {"site": "Hf", "mean": 5.54, "tensor": [[6.22, 0, 0], [0, 2.75, 0], [0, 0, 7.64]]}, {"site": "W", "mean": 7.91, "tensor": [[9.08, 0, 0], [0, 6.11, 0], [0, 0, 8.52]]}, {"site": "O1", "mean": -2.46, "tensor": [[-3.46, 0, 0], [0, -1.06, 0], [0, 0, -2.85]]}, {"site": "O2", "mean": -2.71, "tensor": [[-4.78, 0, 0], [0, -1.02, 0], [0, 0, -2.33]]}, {"site": "O3", "mean": -2.64, "tensor": [[-1.34, 0, 0], [0, -2.84, -0.77], [0, -0.59, -3.75]]}]}, "ground_state": {"method": "r²SCAN+U", "program": "dft", "energy_above_hull_meV_per_atom": 52, "magnetic_order": "antiferromagnetic"}, "notes_on_the_results": {"notes": ["Where the gap without exact exchange is narrow or closed, as it is here, HSE06's electronic permittivity can be far off."]}, "run_times": {"this_property": ["HSE06 single point (24 atoms, 30 k-points, spin-polarised): 4.0 min on 16 vCPUs (AMD EPYC).", "HSE06 DFPT permittivity and Born charges with their ground state (24 atoms, 30 k-points, further k-points of its own for the field's response, spin-polarised): 9.8 min on 32 vCPUs (AMD EPYC).", "Together these used 6.3 vCPU-hours."]}}